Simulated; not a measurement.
{"material": "monolayer MoSi₂N₄ on VTe₂", "family": "contacts to monolayer semiconductors", "design": {"channel": "MoSi2N4", "contact": "VTe2", "face": null}, "system": "monolayer MoSi₂N₄ on VTe₂", "channel": "MoSi₂N₄", "contact": "VTe₂", "contact_structure": "1T", "contact_face": "(0001)", "method": "One unstrained sheet on a slab of the contact, relaxed in r²SCAN+rVV10 by our DFT code, with 0.1 eV of Gaussian smearing, from a structure that the learned potential PET-MAD had chosen and relaxed. The free sheet's HSE06 band edges, with spin–orbit shifts from r²SCAN in VASP, are placed by the electrostatic potential at the sheet's innermost atoms. The values are the cells' weighted mean.", "check_against_measurements": {"summary": "Against published spectra of 18 monolayers on clean conductors (such as those of Bruix et al.), hole barriers were 0.20 eV off (root mean square, and 0.64 at worst), and the change from one channel to another 0.13 eV off, while three monolayer transistors' electron barriers (Xing et al. and Liu et al.) were 0.16 to 0.63 eV under the calculated ones. The change from one contact to another is much less sure: in those spectra it was 0.23 eV off, no better than predicting no change (0.20), and in devices, mostly of thicker flakes that were calculated as one sheet, it was 0.34 eV off against 0.42, a gain that rests on one laboratory's series, with only 5 of 14 large calculated changes measured at half their size or more. One more measured contact gave no result, as its relaxation didn't settle. A later comparison, with one spectrum each of MoSSe, WSSe, PtTe₂, phosphorene, arsenene and PbI₂ (such as that of Sakano et al.), was worse: their hole barriers were 0.38 eV off (0.73 for phosphorene), and a change of channel 0.41 eV, against 0.73 for predicting none. Beyond those, only the dichalcogenides of Mo and W, PtSe₂, InSe and GaSe were compared. The other properties, the metallic compounds and most of the other contacts weren't.", "properties": {"electron barrier": {"bar": "missed, with an error of 0.23 eV in a change of contact in spectra, against 0.20 for predicting no change, though it met the bar in devices and, over all the spectra, for a change of channel", "least_change_taken_as_resolved": "0.45 eV"}, "hole barrier": {"bar": "missed, with an error of 0.23 eV in a change of contact in spectra, against 0.20 for predicting no change, though it met the bar in devices and, over all the spectra, for a change of channel", "least_change_taken_as_resolved": "0.45 eV"}}, "failed": {"a barrier's change between two contacts, against spectra": "an error in a change of 0.23 eV, against a bar of 0.40 and 0.20 for predicting no change, though it beat that against devices"}}, "limits": "This is an ideal, clean and static contact to an undoped sheet, unlike a metal that is evaporated straight onto one. The free sheet's edges are moved rigidly, which leaves out the contact's screening of the gap and the mixing of their states. Barriers read from transistors can be far lower. Only pure Fe, Co and Ni have spin, and no charge density wave is looked for, though a contact's free top layer can relax into one. The sheet can shift one thin slab's work function by up to about 0.3 eV.", "definitions": "The electron barrier is the sheet's conduction edge less the Fermi level, and the hole barrier the Fermi level less its valence edge. The spacing is between the two facing planes of atoms. The work of separation parts the two without letting either relax.", "free_sheet": {"structure": "MoSi₂N₄ type (α₁)", "lattice_A": [2.889, 2.889], "ionisation_energy_eV": 5.873, "electron_affinity_eV": 3.496}, "values": {"electron_barrier_eV": 1.063, "hole_barrier_eV": 1.314, "work_function_of_slab_underside_eV": 4.694, "vacuum_level_change_on_adding_sheet_eV": -0.137, "rigid_work_of_separation_J_per_m2": 0.299, "spacing_between_outer_planes_A": 3.6}, "cells": [{"contact_thickness": "2 layers", "contact_strains": [-0.0324, -0.0324], "area_A2": 93.98, "weight": 1, "values": {"electron_barrier_eV": 1.063, "hole_barrier_eV": 1.314, "work_function_of_slab_underside_eV": 4.694, "vacuum_level_change_on_adding_sheet_eV": -0.137, "rigid_work_of_separation_J_per_m2": 0.299, "spacing_between_outer_planes_A": 3.6}, "largest_force_eV_per_A": 0.006, "structure_from_learned_potential": {"cell_A": [[-2.889, 10.009, 0.0], [-7.223, -7.507, 0.0], [0.0, 0.0, 35.427]], "symbols": ["Mo", "N", "Si", "N", "N", "Si", "N", "Mo", "N", "Si", "N", "N", "Si", "N", "Mo", "N", "Si", "N", "N", "Si", "N", "Mo", "N", "Si", "N", "N", "Si", "N", "Mo", "N", "Si", "N", "N", "Si", "N", "Mo", "N", "Si", "N", "N", "Si", "N", "Mo", "N", "Si", "N", "N", "Si", "N", "Mo", "N", "Si", "N", "N", "Si", "N", "Mo", "N", "Si", "N", "N", "Si", "N", "Mo", "N", "Si", "N", "N", "Si", "N", "Mo", "N", "Si", "N", "N", "Si", "N", "Mo", "N", "Si", "N", "N", "Si", "N", "Mo", "N", "Si", "N", "N", "Si", "N", "Te", "Te", "Te", "Te", "Te", "Te", "Te", "Te", "Te", "V", "V", "V", "V", "V", "V", "V", "V", "V", "Te", "Te", "Te", "Te", "Te", "Te", "Te", "Te", "Te", "Te", "Te", "Te", "Te", "Te", "Te", "Te", "Te", "Te", "V", "V", "V", "V", "V", "V", "V", "V", "V", "Te", "Te", "Te", "Te", "Te", "Te", "Te", "Te", "Te"], "positions_A": [[-9.156, 0.961, 24.928], [-9.157, 2.63, 26.186], [-9.157, 2.628, 27.921], [-7.712, 1.795, 28.426], [-9.158, 2.631, 23.663], [-9.158, 2.63, 21.929], [-7.713, 1.796, 21.433], [-10.601, 3.463, 24.925], [-10.601, 5.132, 26.185], [-10.601, 5.13, 27.92], [-9.156, 4.297, 28.425], [-10.602, 5.132, 23.661], [-10.6, 5.134, 21.926], [-9.156, 4.298, 21.424], [-12.045, 5.964, 24.926], [-12.046, 7.633, 26.188], [-12.046, 7.632, 27.922], [-10.601, 6.799, 28.426], [-12.045, 7.634, 23.668], [-12.042, 7.635, 21.938], [-10.598, 6.804, 21.429], [-7.712, 3.463, 24.923], [-7.712, 5.131, 26.184], [-7.712, 5.13, 27.918], [-6.267, 4.297, 28.425], [-7.712, 5.132, 23.657], [-7.709, 5.132, 21.921], [-6.263, 4.296, 21.424], [-9.155, 5.964, 24.922], [-9.156, 7.633, 26.186], [-9.157, 7.632, 27.92], [-7.712, 6.798, 28.425], [-9.155, 7.635, 23.662], [-9.152, 7.637, 21.927], [-7.708, 6.802, 21.423], [-10.6, 8.467, 24.927], [-10.602, 10.136, 26.188], [-10.601, 10.134, 27.922], [-9.156, 9.3, 28.426], [-10.601, 10.138, 23.669], [-10.6, 10.138, 21.939], [-9.156, 9.308, 21.433], [-6.267, 5.964, 24.923], [-6.268, 7.633, 26.186], [-6.268, 7.632, 27.92], [-4.823, 6.799, 28.426], [-6.267, 7.635, 23.662], [-6.263, 7.634, 21.927], [-4.817, 6.798, 21.432], [-7.711, 8.467, 24.925], [-7.712, 10.136, 26.187], [-7.712, 10.134, 27.921], [-6.267, 9.301, 28.426], [-7.711, 10.138, 23.665], [-7.709, 10.138, 21.934], [-6.266, 9.303, 21.429], [-9.156, 10.97, 24.927], [-9.157, 12.639, 26.186], [-9.157, 12.637, 27.92], [-7.712, 11.803, 28.426], [-9.156, 12.638, 23.662], [-9.154, 12.637, 21.927], [-7.709, 11.805, 21.428], [-3.378, 5.964, 24.927], [-3.379, 7.634, 26.188], [-3.378, 7.632, 27.922], [-1.933, 6.799, 28.427], [-3.379, 7.634, 23.67], [-3.376, 7.633, 21.94], [-1.931, 6.802, 21.442], [-4.823, 8.467, 24.927], [-4.823, 10.136, 26.187], [-4.823, 10.135, 27.921], [-3.378, 9.301, 28.426], [-4.824, 10.137, 23.666], [-4.822, 10.136, 21.934], [-3.379, 9.299, 21.435], [-6.267, 10.969, 24.927], [-6.268, 12.638, 26.187], [-6.268, 12.637, 27.921], [-4.822, 11.804, 28.426], [-6.267, 12.638, 23.664], [-6.264, 12.638, 21.933], [-4.82, 11.804, 21.427], [-7.712, 13.471, 24.925], [-7.713, 15.14, 26.186], [-7.712, 15.139, 27.92], [-6.267, 14.306, 28.426], [-7.711, 15.139, 23.663], [-7.707, 15.138, 21.929], [-6.26, 14.306, 21.432], [-1.923, 6.682, 17.768], [-4.337, 4.192, 17.783], [-0.962, 3.341, 17.784], [-6.73, 1.685, 17.783], [-3.368, 0.85, 17.772], [0.013, 0.018, 17.784], [-5.778, -1.66, 17.785], [-5.3, 7.53, 17.784], [-7.701, 5.022, 17.791], [-2.406, 4.721, 16.026], [-4.81, 2.242, 16.021], [-1.435, 1.396, 16.022], [-7.207, -0.266, 16.027], [-3.856, -1.101, 16.022], [-3.373, 8.084, 16.028], [-6.256, -3.611, 16.026], [-5.782, 5.578, 16.026], [-8.173, 3.074, 16.026], [-7.7, -2.212, 14.273], [-2.882, 2.79, 14.263], [-6.733, -5.549, 14.266], [-5.292, 0.295, 14.264], [-1.923, -0.544, 14.265], [-8.661, 1.126, 14.275], [-4.332, -3.044, 14.266], [-3.846, 6.132, 14.275], [-6.254, 3.633, 14.266], [-1.926, 6.672, 10.517], [-4.334, 4.17, 10.517], [-0.963, 3.336, 10.517], [-6.742, 1.668, 10.517], [-3.371, 0.834, 10.517], [0.0, 0.0, 10.517], [-5.779, -1.668, 10.517], [-5.297, 7.507, 10.517], [-7.705, 5.004, 10.517], [-2.408, 4.726, 8.758], [-4.816, 2.224, 8.758], [-1.445, 1.39, 8.758], [-7.223, -0.278, 8.758], [-3.852, -1.112, 8.758], [-3.371, 8.063, 8.758], [-6.26, -3.614, 8.758], [-5.779, 5.56, 8.758], [-8.186, 3.058, 8.758], [-7.705, -2.224, 7.0], [-2.889, 2.78, 7.0], [-6.742, -5.56, 7.0], [-5.297, 0.278, 7.0], [-1.926, -0.556, 7.0], [-8.668, 1.112, 7.0], [-4.334, -3.058, 7.0], [-3.852, 6.116, 7.0], [-6.26, 3.614, 7.0]]}, "structure_after_dft": {"cell_A": [[-2.889, 10.009, 0.0], [-7.223, -7.507, 0.0], [0.0, 0.0, 35.427]], "symbols": ["Mo", "N", "Si", "N", "N", "Si", "N", "Mo", "N", "Si", "N", "N", "Si", "N", "Mo", "N", "Si", "N", "N", "Si", "N", "Mo", "N", "Si", "N", "N", "Si", "N", "Mo", "N", "Si", "N", "N", "Si", "N", "Mo", "N", "Si", "N", "N", "Si", "N", "Mo", "N", "Si", "N", "N", "Si", "N", "Mo", "N", "Si", "N", "N", "Si", "N", "Mo", "N", "Si", "N", "N", "Si", "N", "Mo", "N", "Si", "N", "N", "Si", "N", "Mo", "N", "Si", "N", "N", "Si", "N", "Mo", "N", "Si", "N", "N", "Si", "N", "Mo", "N", "Si", "N", "N", "Si", "N", "Te", "Te", "Te", "Te", "Te", "Te", "Te", "Te", "Te", "V", "V", "V", "V", "V", "V", "V", "V", "V", "Te", "Te", "Te", "Te", "Te", "Te", "Te", "Te", "Te", "Te", "Te", "Te", "Te", "Te", "Te", "Te", "Te", "Te", "V", "V", "V", "V", "V", "V", "V", "V", "V", "Te", "Te", "Te", "Te", "Te", "Te", "Te", "Te", "Te"], "positions_A": [[-9.164, 0.953, 24.84], [-9.164, 2.622, 26.083], [-9.164, 2.621, 27.817], [-7.719, 1.787, 28.314], [-9.165, 2.621, 23.594], [-9.167, 2.62, 21.86], [-7.722, 1.787, 21.368], [-10.609, 3.455, 24.838], [-10.608, 5.123, 26.082], [-10.608, 5.123, 27.817], [-9.164, 4.289, 28.313], [-10.609, 5.123, 23.592], [-10.608, 5.124, 21.856], [-9.165, 4.288, 21.361], [-12.053, 5.956, 24.838], [-12.052, 7.624, 26.084], [-12.053, 7.625, 27.818], [-10.608, 6.791, 28.314], [-12.052, 7.625, 23.598], [-12.051, 7.626, 21.865], [-10.607, 6.794, 21.367], [-7.719, 3.455, 24.837], [-7.719, 5.123, 26.081], [-7.719, 5.123, 27.816], [-6.275, 4.289, 28.313], [-7.719, 5.122, 23.59], [-7.719, 5.122, 21.854], [-6.273, 4.288, 21.361], [-9.163, 5.957, 24.836], [-9.163, 7.624, 26.082], [-9.164, 7.625, 27.817], [-7.719, 6.79, 28.313], [-9.163, 7.626, 23.593], [-9.162, 7.627, 21.858], [-7.719, 6.792, 21.36], [-10.608, 8.459, 24.84], [-10.608, 10.128, 26.084], [-10.608, 10.127, 27.818], [-9.163, 9.293, 28.314], [-10.608, 10.128, 23.598], [-10.609, 10.129, 21.865], [-9.166, 9.297, 21.367], [-6.275, 5.956, 24.837], [-6.275, 7.624, 26.082], [-6.274, 7.625, 27.817], [-4.83, 6.791, 28.314], [-6.274, 7.625, 23.592], [-6.274, 7.624, 21.858], [-4.828, 6.788, 21.37], [-7.719, 8.459, 24.837], [-7.719, 10.127, 26.082], [-7.719, 10.127, 27.817], [-6.274, 9.293, 28.313], [-7.719, 10.128, 23.592], [-7.719, 10.128, 21.858], [-6.275, 9.292, 21.362], [-9.163, 10.962, 24.839], [-9.164, 12.63, 26.082], [-9.164, 12.629, 27.817], [-7.719, 11.795, 28.313], [-9.163, 12.629, 23.592], [-9.164, 12.629, 21.857], [-7.719, 11.796, 21.361], [-3.385, 5.956, 24.84], [-3.386, 7.625, 26.084], [-3.385, 7.625, 27.819], [-1.94, 6.791, 28.315], [-3.386, 7.624, 23.599], [-3.386, 7.623, 21.866], [-1.941, 6.792, 21.378], [-4.83, 8.459, 24.839], [-4.83, 10.127, 26.083], [-4.83, 10.127, 27.817], [-3.385, 9.293, 28.314], [-4.831, 10.127, 23.593], [-4.831, 10.126, 21.859], [-3.388, 9.289, 21.37], [-6.274, 10.961, 24.838], [-6.274, 12.629, 26.082], [-6.274, 12.629, 27.817], [-4.83, 11.795, 28.313], [-6.274, 12.628, 23.593], [-6.273, 12.629, 21.858], [-4.829, 11.794, 21.361], [-7.719, 13.463, 24.838], [-7.72, 15.131, 26.083], [-7.719, 15.131, 27.817], [-6.275, 14.297, 28.314], [-7.718, 15.13, 23.594], [-7.717, 15.129, 21.86], [-6.27, 14.298, 21.368], [-1.924, 6.673, 17.748], [-4.34, 4.17, 17.766], [-0.965, 3.33, 17.767], [-6.73, 1.673, 17.767], [-3.371, 0.838, 17.775], [0.004, 0.01, 17.763], [-5.775, -1.669, 17.767], [-5.304, 7.518, 17.764], [-7.704, 5.009, 17.771], [-2.415, 4.708, 16.007], [-4.804, 2.219, 16.001], [-1.459, 1.389, 16.003], [-7.202, -0.271, 16.007], [-3.853, -1.092, 16.002], [-3.381, 8.08, 16.009], [-6.261, -3.616, 16.006], [-5.781, 5.565, 16.007], [-8.175, 3.063, 16.007], [-7.706, -2.222, 14.276], [-2.889, 2.78, 14.256], [-6.742, -5.56, 14.273], [-5.295, 0.282, 14.256], [-1.927, -0.552, 14.26], [-8.665, 1.114, 14.276], [-4.334, -3.052, 14.272], [-3.851, 6.121, 14.276], [-6.256, 3.618, 14.269], [-1.926, 6.672, 10.8], [-4.334, 4.17, 10.8], [-0.963, 3.336, 10.8], [-6.742, 1.668, 10.8], [-3.371, 0.834, 10.8], [0.0, 0.0, 10.8], [-5.779, -1.668, 10.8], [-5.297, 7.507, 10.8], [-7.705, 5.004, 10.8], [-2.408, 4.726, 9.062], [-4.816, 2.224, 9.062], [-1.445, 1.39, 9.062], [-7.223, -0.278, 9.062], [-3.852, -1.112, 9.062], [-3.371, 8.063, 9.062], [-6.26, -3.614, 9.062], [-5.779, 5.56, 9.062], [-8.186, 3.058, 9.062], [-7.705, -2.224, 7.302], [-2.889, 2.78, 7.302], [-6.742, -5.56, 7.302], [-5.297, 0.278, 7.302], [-1.926, -0.556, 7.302], [-8.668, 1.112, 7.302], [-4.334, -3.058, 7.302], [-3.852, 6.116, 7.302], [-6.26, 3.614, 7.302]]}}], "run_times": ["starting structure from the learned potential PET-MAD (145 atoms): 76 s on 16 vCPUs (AMD EPYC).", "r²SCAN+rVV10 relaxation in our DFT code (145 atoms): 1,361 s on 60 vCPUs (Intel Xeon).", "r²SCAN+rVV10 single point in our DFT code (145 atoms): 510 s on 60 vCPUs (Intel Xeon).", "r²SCAN+rVV10 single points on the whole and its two parts in our DFT code (145 atoms): 150 s on 60 vCPUs (AMD EPYC)."]}